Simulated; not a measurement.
{"formula": "Na2CeYS4", "space_group": "P2/m", "property": "refractive index and optical absorption", "method": {"name": "r²SCAN by independent particles, moved to HSE06's gap, without excitons, local fields, phonons or spin–orbit coupling", "program": "dft", "known_error": "We have no test on magnets, and in our tests on 54 other crystals with direct gaps over 1.2 eV, it missed the refractive index measured below the gap by 3% on average."}, "notes": ["Spin–orbit coupling, which is left out, splits a partly filled f shell, and may change the gap and this spectrum markedly.", "The onsets share the error of HSE06's gap. We have no test on such magnets, and in our tests on 44 magnetic insulators of 3d metals HSE06 missed the measured gap by 0.7 eV on average.", "Coordinates of k are in the reciprocal axes of the conventional cell.", "The remaining notes are on the crystal's structure and ground state.", "r²SCAN leaves the 4f electron of trivalent Ce at the Fermi level, which can make an insulator a metal. A partly filled 4f shell has several states in r²SCAN, and a calculation can end in one that is up to 0.1 eV per atom above the lowest.", "Beside the open 4f shell of trivalent Ce, Eu or Yb, the gap in r²SCAN usually opens at the 4f levels, and was 4 to 8 times too narrow in our tests on five oxides.", "r²SCAN can choose the wrong magnetic order, or give one to a crystal that really has none."], "caution": "Some of these results are doubtful; see the notes after them.", "structure": {"cell": {"a": 7.06, "b": 4.071, "c": 7.024, "beta": 109.54}, "sites": [["Na", "1a", 0, 0, 0], ["Na", "1e", 0.5, 0.5, 0], ["Ce", "1f", 0, 0.5, 0.5], ["Y", "1g", 0.5, 0, 0.5], ["S", "2m", 0.2538, 0, 0.7335], ["S", "2n", 0.265, 0.5, 0.2703]], "relaxed_in": "r²SCAN", "starting_structure": "a calculated one from the Alexandria database"}, "values": {"refractive_index_at_long_wavelengths": 2.06, "electronic_permittivity": 4.24, "refractive_index_at_589_nm": 2.12, "refractive_index_at_589_nm_by_polarisation": {"perpendicular to the ab plane": 2.04, "along a": 2.16, "along b": 2.16}, "birefringence_at_long_wavelengths": 0.103, "birefringence_at_589_nm": 0.121, "abbe_number": 22, "onset_of_direct_absorption_at_1_per_μm_eV": 2.92, "onset_above_band_gap_eV": 0.13, "onset_of_direct_absorption_at_10_per_μm_eV": 5.46, "direct_absorption_at_589_nm_per_μm": 0, "efficiency_of_an_ideal_solar_cell_0.5_μm_thick_by_direct_absorption_percent": 4.7}, "ground_state": {"method": "r²SCAN", "program": "dft", "energy_above_hull_meV_per_atom": 7, "magnetic_order": "ferromagnetic", "kind_of_order_is_decided_in_this_method": false}, "notes_on_the_results": {"notes": ["Every transition is moved up by 2.09 eV, which makes the least direct gap 2.80 eV, as in HSE06. That is also its band gap, to within 0.02 eV.", "The transition across r²SCAN's least direct gap, at the zone-boundary point k = (0.5, 0.5, −0.5), is weak: its Kane energy 2|p|²/m is 0.04 eV, as a mean over polarisations. The first transition at that point whose mean Kane energy is 1 eV or more lies 2.56 eV higher.", "Some polarisation reaches 1 per μm at 2.84 eV, but from 4.50 to 5.25 eV none does, and only at 5.30 eV do they all. The first polarisation lies along b and the last at 28° from c, 90° apart. In between, the strongest absorption falls back to 0.50 per μm, at 4.67 eV.", "Up to 10 eV, the mean ε₂, smoothed by 0.1 eV, has peaks of 0.30 at 3.1 eV, 6.7 at 6.2 eV and 8.8 at 8.8 eV.", "Sunlight (AM1.5G) offers 3.1 mA/cm² above the band gap of 2.79 eV, of which a film 500 nm thick on a mirror, with no reflection at its front, absorbs 2.1. With only the radiative loss of a perfect absorber with that gap, a film's efficiency would be 4.7%. That is as uncertain as the absorption near the edge.", "The shift exceeds the gap that it corrects, so the strength of the absorption near the edge is uncertain. Where that absorption is strong, the index is uncertain too, even at long wavelengths. In a magnet one shift for all transitions is crude, and those within an ion's own shell, which colour many such crystals, are missing. r²SCAN misplaces the f levels of Ce, so the transitions from or to them are unreliable.", "A weaker band lies below the main absorption, and the onset at 1 per μm may be either's.", "The remaining notes are on the crystal's structure and ground state.", "The magnetic order is undecided, since the lowest states are too close to rank with confidence.", "The gap depends on the order: in r²SCAN and on the same k-points, another state, with opposed spins and no net moment, has a gap that is 0.09 eV wider."]}, "run_times": {"this_property": ["HSE06 single point with band energies (8 atoms, 45 k-points, bands at 7 k-points, spin-polarised): 2.9 min on 16 vCPUs (Intel Xeon).", "r²SCAN single point with independent-particle optics, 2 runs (8 atoms, 240 k-points, spin-polarised): 41 s (1 k-point for the optics, 30 empty bands) and 3.4 min (53 empty bands, k·p interpolation between the k-points) on 16 vCPUs (Intel Xeon).", "Together these used 1.9 vCPU-hours."]}}